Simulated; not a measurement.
{"formula": "LuMnO3", "space_group": "P6_3cm", "property": "effective masses", "method": {"name": "r²SCAN+U without spin–orbit coupling or phonons, as the bare bands' conductivity masses, averaged over each edge's carriers at 300 K", "program": "The DFT code and BoltzTraP2 26.3.1"}, "notes": ["A carrier's mass is the harmonic mean over directions.", "The distance to the next band is the least at one k-point, among the states within 0.1 eV of the edge.", "The masses are averaged over magnetic domains.", "A density-of-states mass is that of one band with both spins which would hold as many carriers.", "r²SCAN puts lutetium's filled 4f level too high, so it may form the valence top here or mix into it, where a real crystal's doesn't.", "The moments are held in their order, which a real crystal may have lost at 300 K. Another order, even of nearly the same energy, can halve or double a heavy mass.", "These masses can depend strongly on the U, and with the same U two codes differed by a quarter in one of our tests. Real carriers in such a crystal may hop as small polarons, which are left out.", "The remaining notes are on the crystal's structure and ground state.", "In our tests on oxides, the gap in r²SCAN with a U missed measured ones by 0.5 eV on average, and was about as often too wide as too narrow.", "r²SCAN+U can choose the wrong magnetic order, or give one to a crystal that really has none."], "caution": "Some of these results are doubtful; see the notes after them.", "structure": {"cell": {"a": 6.03, "c": 11.391}, "sites": [["Lu", "2a", 0, 0, 0], ["Lu", "4b", "1/3", "2/3", 0.0462], ["Mn", "6c", 0.3335, 0, 0.2762], ["O", "2a", 0, 0, 0.3022], ["O", "4b", "1/3", "2/3", 0.2541], ["O", "6c", 0.304, 0, 0.1117], ["O", "6c", 0.3624, 0, 0.4403]], "relaxed_in": "r²SCAN+U (U = 1.7 eV on Mn)", "starting_structure": "a measured one from the Crystallography Open Database"}, "values": {"electron_mass_mₑ": 1.1, "electron_masses_by_direction_mₑ": {"in the ab plane": 0.75, "along c": 9.4}, "electron_density_of_states_mass_mₑ": 1.0, "effective_density_of_conduction_states_at_300_K_per_cm3": 2.6e+19, "conduction_bottom_at": "Γ", "distance_to_the_next_conduction_band_of_its_spin_eV": 0.0, "distance_to_the_conduction_bottom_of_the_other_spin_eV": 0.61, "hole_mass_mₑ": 5.9, "hole_masses_by_direction_mₑ": {"in the ab plane": 4.5, "along c": 16}, "hole_density_of_states_mass_mₑ": 5.3, "effective_density_of_valence_states_at_300_K_per_cm3": 3.1e+20, "valence_top_at": "Γ", "distance_to_the_next_valence_band_of_its_spin_eV": 0.0, "distance_to_the_valence_top_of_the_other_spin_eV": 0.47}, "ground_state": {"method": "r²SCAN+U", "program": "dft", "energy_above_hull_meV_per_atom": 0, "magnetic_order": "ferrimagnetic", "kind_of_order_is_decided_in_this_method": false}, "notes_on_the_results": {"notes": ["The gap of these bands, 1.31 eV, is well under HSE06's, 2.64, but HSE06 can overstate the gaps of such compounds, so either may be the nearer.", "The remaining notes are on the crystal's structure and ground state.", "The magnetic order is undecided, since the lowest states are too close to rank with confidence.", "The gap depends on the order: in r²SCAN+U and on the same k-points, another state, with opposed spins and no net moment, has a gap that is 0.07 eV wider."], "on_the_method": {"known_error": "We have no test on magnets or on bands as narrow as its holes', whose masses depend strongly on the functional and the U, and whose real carriers often hop as small polarons."}}, "run_times": {"this_property": ["r²SCAN+U single point with band energies, 7 runs (30 atoms, 144 k-points, spin-polarised): from 70 s (bands at 34 k-points) to 2.9 min (bands at 160 k-points) on 16 vCPUs (AMD EPYC), summing to 17 min.", "BoltzTraP2, band interpolation and Boltzmann transport (30 atoms, 10 bands, 261 irreducible k-points): 5 s on 4 vCPUs (AMD EPYC).", "Together these used 4.5 vCPU-hours."]}}